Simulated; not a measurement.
{"formula": "MgTi3O6", "space_group": "R-3", "property": "refractive index and optical absorption", "method": {"name": "r²SCAN+U by independent particles, moved to HSE06's gap, without excitons, local fields, phonons or spin–orbit coupling", "program": "dft", "known_error": "We have no test on magnets, and in our tests on 54 other crystals with direct gaps over 1.2 eV, it missed the refractive index measured below the gap by 3% on average."}, "notes": ["In a magnet one shift for all transitions is crude, and those within an ion's own shell, which colour many such crystals, are missing.", "HSE06 can hold up moments and open a false gap in a compound that is really a metal, as many with one d electron or a mixed valence are.", "The onsets share the error of HSE06's gap. In our tests on seven magnetic oxides of Ti or V, HSE06's gap was 0.9 to 2.2 eV wider than the measured one.", "The remaining notes are on the crystal's structure and ground state.", "r²SCAN+U can choose the wrong magnetic order, or give one to a crystal that really has none.", "A U can give moments to a compound with one d electron that really has none, as it does the metal SrVO₃, and VO₂, whose ions really pair."], "structure": {"cell": {"a": 5.225, "c": 13.781}, "sites": [["Mg", "3a", 0, 0, 0], ["Ti", "3b", 0, 0, 0.5], ["Ti", "6c", 0, 0, 0.3106], ["O", "18f", -0.003, 0.303, 0.4094]], "relaxed_in": "r²SCAN+U (U = 1.4 eV on Ti)", "starting_structure": "a calculated one from the Alexandria database"}, "values": {"refractive_index_at_long_wavelengths": 2.64, "electronic_permittivity": 7.19, "refractive_index_at_589_nm": 2.3, "refractive_index_at_589_nm_by_polarisation": {"across c": 2.55, "along c": 1.8}, "birefringence_at_long_wavelengths": 0.971, "birefringence_at_589_nm": 0.76, "abbe_number": null, "onset_of_direct_absorption_at_1_per_μm_eV": 1.72, "onset_above_band_gap_eV": 0.04, "onset_of_direct_absorption_at_10_per_μm_eV": 1.79, "direct_absorption_at_589_nm_per_μm": 46, "efficiency_of_an_ideal_solar_cell_0.5_μm_thick_by_direct_absorption_percent": 26.9}, "ground_state": {"method": "r²SCAN+U", "program": "dft", "energy_above_hull_meV_per_atom": 79, "magnetic_order": "antiferromagnetic"}, "notes_on_the_results": {"notes": ["Every transition is moved up by 0.63 eV, which makes the least direct gap 1.72 eV, as in HSE06. The band gap in HSE06 is 1.68 eV, and without phonons nothing is absorbed between the two.", "The transition across r²SCAN+U's least direct gap is weak: its Kane energy 2|p|²/m is 0.01 eV, as a mean over polarisations (0.02 across c and 0.00 along c). No transition at that point up to 3.0 eV higher has a mean Kane energy of 1 eV. But absorption is strong just above that gap, so the transition across the least direct gap doesn't describe the edge.", "Up to 9 eV, the mean ε₂, smoothed, has 6 peaks, of which the lowest in energy and the most prominent are 20 at 1.9 eV, 3.3 at 2.7 eV, 5.6 at 6.2 eV and 8.1 at 8.5 eV.", "Light of 589 nm lies above the direct gap, so the index there is the real part of a complex one, which we haven't tested and which can change fast with the wavelength. The mean index doesn't rise from 656 nm to 486, where it is 4.55 and 1.69, so it has no Abbe number.", "The mean indices, the absorption, its onsets and the efficiency are from n and k averaged over the three principal polarisations, whose permittivities are the eigenvalues of the complex tensor. The electronic permittivity is the mean of those eigenvalues in the static limit, and so needn't be the mean index squared. At 589 nm the three polarisations have indices of 1.80, 2.55 and 2.55, and coefficients 4πk/λ of 104, 16 and 16 per μm. Where the polarisations differ much, a real film or powder can be far from their mean, depending on its grains' size and orientation. For the first polarisation, ε₁ is negative, and a flat face would reflect 77% of the light, so the coefficient says how fast light dies away inside the crystal, and not how much of a beam is absorbed. Strong transitions at lower photon energies push at least one polarisation's ε₁ near or below zero there. Local fields and those transitions' lifetimes would move and weaken that resonance, so the values at this wavelength are only rough.", "Sunlight (AM1.5G) offers 23.0 mA/cm² above the band gap of 1.68 eV, of which a film 500 nm thick on a mirror, with no reflection at its front, absorbs 21.2. With only the radiative loss of a perfect absorber with that gap, a film's efficiency would be 26.9%."]}, "run_times": {"this_property": ["HSE06 single point with band energies (20 atoms, 32 k-points, bands at 1 k-point, spin-polarised): 2.0 min on 16 vCPUs (Intel Xeon).", "r²SCAN+U single point with independent-particle optics (20 atoms, 196 k-points, 82 empty bands, spin-polarised): 15 min on 16 vCPUs (AMD EPYC).", "r²SCAN+U single point with independent-particle optics (20 atoms, 196 k-points, 1 k-point for the optics, 55 empty bands, spin-polarised): 67 s on 4 vCPUs (AMD EPYC 9R45).", "Together these used 4.5 vCPU-hours."]}}